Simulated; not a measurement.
{"formula": "Ti3O3N2", "space_group": "Cm", "property": "point defect", "of": {"defect": "interstitial N"}, "method": {"name": "r²SCAN supercell at one k-point, searched from several starting structures in PBEsol, corrected for its size, and set against HSE06's band edges", "program": "VASP 6.6.1, with our DFT code for the band edges and the permittivity, and pydefect 0.10.1 for the correction"}, "notes": ["Charges from +5 to −3 were calculated, in a supercell of 80 atoms whose images lie 9.8 Å apart. There, at one mean-value k-point, away from Γ, VASP relaxed 44 defect structures with PBEsol, and then, with r²SCAN, the best at each charge that the defect held. A relaxation stops, often at its first step in the second functional, once it is predicted to gain under 4 meV more in the first or 8 meV in the second, and that gain is counted. One that runs out of steps may have up to 50 meV left. The size correction (after Kumagai and Oba) uses a static permittivity of 26 to 57 by axis.", "The remaining notes are on the crystal's structure and ground state.", "The gap in r²SCAN is typically 20 to 30% too narrow, by our tests."], "caution": "Some of these results are doubtful; see the notes after them.", "structure": {"cell": {"a": 9.812, "b": 3.777, "c": 9.899, "beta": 90.57}, "sites": [["Ti", "2a", 0, 0, 0], ["Ti", "2a", 0.0079, 0, 0.3932], ["Ti", "2a", 0.0652, 0, 0.6951], ["Ti", "2a", 0.675, 0, 0.1936], ["Ti", "2a", 0.7204, 0, 0.4966], ["Ti", "2a", 0.73, 0, 0.8882], ["O", "2a", 0.1121, 0, 0.1842], ["O", "2a", 0.5503, 0, 0.0184], ["O", "2a", 0.6155, 0, 0.6898], ["O", "2a", 0.8186, 0, 0.3256], ["O", "2a", 0.909, 0, 0.8215], ["O", "2a", 0.9099, 0, 0.559], ["N", "2a", 0.1694, 0, 0.8663], ["N", "2a", 0.1708, 0, 0.5209], ["N", "2a", 0.5591, 0, 0.3649], ["N", "2a", 0.8192, 0, 0.0599]], "relaxed_in": "r²SCAN", "starting_structure": "a calculated one from the Alexandria database"}, "values": {"host_band_gap_eV": 2.98, "stable_charges": null, "transition_levels": [{"charges": "+5/+1", "above_valence_band_eV": null, "below_conduction_band_eV": null}, {"charges": "+1/0", "above_valence_band_eV": null, "below_conduction_band_eV": null}, {"charges": "0/-1", "above_valence_band_eV": 1.68, "below_conduction_band_eV": 1.3}], "formation_energy_with_fermi_level_at_valence_band_top_eV": {"+5": -6.4, "+4": -4.35, "+3": -2.97, "+2": -1.27, "+1": null, "0": 1.69, "-1": 3.36, "-3": 10.12}, "formation_energy_with_fermi_level_in_mid_gap_eV": null, "growth_for_these_energies": {"chemical_potentials_from_elements_at_0_K_eV": {"N": 0.0}, "in_equilibrium_with": ["the phases into which the crystal would decompose, in its place"]}, "unpaired_electrons": {"+5": 0, "+1": 0, "0": 1, "-1": 0}, "capture_of_a_carrier": {"charge_before": -1, "captures": "hole", "zero_phonon_line_eV": 1.68, "relaxation_energy_eV": 0.85, "mean_phonon_energy_meV": 65, "huang_rhys_factor": 13.1, "classical_barrier_to_nonradiative_capture_eV": 0.2, "emission_peak_if_radiative_eV": 0.82, "emission_width_at_300_K_eV": 0.6}}, "ground_state": {"method": "r²SCAN", "program": "our DFT code", "energy_above_hull_meV_per_atom": 36, "magnetic_order": "none"}, "notes_on_the_results": {"notes": ["Aligned by the mean electrostatic potential, HSE06's valence-band top lies 0.41 eV below r²SCAN's, and its conduction-band bottom 0.51 eV above r²SCAN's, whose gap is 2.06 eV with the supercell's settings. Unless it is said below, a deep level stays put while those edges move, so its depth changes by that edge's shift.", "At a charge of −1, it has 1 N at 1.41 Å, and one N atom has moved 0.7 Å away from it. At a charge of 0, with one unpaired electron and 78% of the atoms' spin on one Ti and two N, it has 1 N at 1.31 Å. At a charge of +5, it has 2 N at 1.17 Å, and 2 N atoms have moved 0.7 to 0.8 Å towards it.", "At a charge of +3 it or the atoms near it can rearrange, but the best such structure that was found misses being stable by 0.19 eV where it comes nearest: it has 2 N at 1.26 to 1.29 Å, and one N atom has moved 1.0 Å towards it.", "By these energies the crystal can't form from N₂ and O₂ at 1000 K and 1 bar (−1.03 eV for N and −1.10 eV for O), so, of the growths that its competing phases allow, the one that needs the least of those gases is taken, whether or not it is the best. These energies put the crystal 36 meV per atom above its competing phases of other formulas, so it is taken as level with them, which narrows the chemical potentials' range or fixes them.", "At a charge of −1 the defect can capture a hole from the valence-band top, which frees 1.68 eV. The atoms then move, by 1.5 amu^½ Å in mass-weighted distance, and give 0.85 eV to phonons, so the emission peaks at 0.82 eV. Of that relaxation, 0.19 eV is the correction for the cell's size, mostly for the ions' polarisation beyond it. The motion and its forces are only those within the cell. By the forces that set off that motion, the phonons' mean energy is 65 meV, and so the Huang–Rhys factor is 13. That makes the band 0.56 eV wide at half its height in the cold, and 0.60 eV at 300 K. The two states' parabolas cross 0.20 eV up, which is the classical barrier to capture without light. Any error in HSE06's gap passes into these energies. Stiff modes rule the phonons' mean energy, so the Huang–Rhys factor is a lower bound. In our tests in GaN, this method's emission peaks were 0.15 to 0.9 eV too low.", "At a charge of +5 the correction for the cell's size is 1.4 eV. It takes the charge as a point, and hasn't been tested here at so high a charge, so what rests on that state is less sure than usual.", "The closed shell at a charge of +1 came out unstable beside a stable open one, from whose structure it wasn't started. So a lower form or spin of it may have been missed, and its energy and levels aren't settled. That charge may be the lowest in mid-gap, so the energy there isn't settled.", "These numbers aren't settled, and are only for information. The charges that came out stable are +5, 0 and −1. With the Fermi level at the valence-band top, the formation energy came out at 0.52 eV at a charge of +1. Counted from the valence-band top, the runs put the level (+5/0) at 1.62 eV. In mid-gap the formation energy came out at 1.04 eV.", "With the Fermi level less than 1.28 eV above the valence-band top its energy is below zero, so it would form until it had pushed the Fermi level back.", "Its structure at a charge of +1 isn't described here, and may differ by bonds that are broken or made. Each charge's spin was chosen at a k-point that splits degenerate levels, and in PBEsol unless another came close there, so a higher one may be the true one. Only its likeliest places were calculated, so a lower one may have been missed. Only the nearest neighbours are listed, so longer bonds may be left out. In such a compound of Ti, HSE06's gap may be too wide as well as too narrow, and the levels' depths err with it. The edges' error also passes into the formation energies of charged states, and of those with a shallow or localised carrier.", "The remaining notes are on the crystal's structure and ground state.", "Another structure of this formula, one from the Materials Project in space group Cm too but with its atoms arranged differently, lies 26 meV per atom below the crystal."], "on_the_method": {"known_error": "This sort of defect wasn't checked systematically, but donors' levels deeper than 0.1 eV were 0.4 eV from measured ones on average, and anion vacancies' 0.6 eV; formation energies were 0.5 eV off for Schottky and Frenkel pairs, nearly all in halides, and a like calculation of neutral oxygen vacancies was 0.8 eV off."}}, "run_times": {"this_property": ["Our DFT code, r²SCAN single point (16 atoms, 48 k-points): 12 s on 4 vCPUs (AMD EPYC).", "Our DFT code, HSE06 single point with band energies (16 atoms, 60 k-points, bands at 4 k-points): 2.1 min on 16 vCPUs (AMD EPYC).", "Our DFT code, r²SCAN single point with band energies (16 atoms, 108 k-points, bands at 4 k-points): 21 s on 4 vCPUs (AMD EPYC).", "Our DFT code, r²SCAN DFPT Γ-point phonons, permittivity and Born charges with their ground state (16 atoms, 80 k-points, further k-points of its own for the field's response): 61 s on 16 vCPUs (AMD EPYC).", "pydefect, finite-size charge corrections, 51 runs: 2 to 3 s each on 4 vCPUs, summing to 2.0 min.", "Its runs, timed or not, include those on the perfect crystal, and any on an element, but not those behind its hull of competing phases."]}}